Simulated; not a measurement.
{"formula": "WMnRh6", "space_group": "P4/mmm", "property": "magnetic ground state among collinear orders", "method": {"name": "r²SCAN", "program": "dft", "known_error": "On metals of V to Ni other than oxides and halides in our tests, it told rightly whether a magnet has a net moment or is an antiferromagnet in 82 of 96, made strong magnets' net moments 14% too large on average, and gave moments to 13 of 22 that have no magnetic order. Its competing phases and elements may have used any of our builds. Put on one zero, their energies agreed within 0.13 meV per atom in nine of ten, but about one magnetic run in fifty ended in another state."}, "notes": ["The moments are spins alone, and a site's is that within a sphere whose radius is about 0.4 of its atom's shortest bond.", "A label such as Rh1 counts that element's sites, in the structure's order.", "The values with spin–orbit coupling rest on a further run, with no atom moved and the spins started along c. All the others leave it out.", "The polarisation is averaged over about 0.1 eV.", "Moments that are too large can reverse the polarisation's sign, as they do in iron.", "In our tests r²SCAN made most magnetic metals' net moments too large, a few by over half. A weak moment can be several times too large, and even a large one may not be real."], "caution": "Some of these results are doubtful; see the notes after them.", "structure": {"cell": {"a": 5.406, "c": 3.814}, "sites": [["W", "1a", 0, 0, 0], ["Mn", "1c", 0.5, 0.5, 0], ["Rh", "2f", 0, 0.5, 0], ["Rh", "4k", 0.2466, 0.2466, 0.5]], "relaxed_in": "r²SCAN", "starting_structure": "a calculated one from the Alexandria database"}, "values": {"magnetic_order": "ferromagnetic", "kind_of_order_is_decided_in_this_method": true, "net_moment_μB_per_formula_unit": 3.86, "magnetisation_T": 0.4, "site_moments_μB": {"Mn": 3.89, "Rh1": -0.03}, "spin_polarisation_at_fermi_level_percent": 19, "with_spin_orbit": {"sizes_of_spin_moments_μB": {"Mn": 3.89}, "net_spin_moment_μB_per_formula_unit": 4.05}, "without_it_on_the_same_k_points": {"sizes_of_spin_moments_μB": {"Mn": 3.9}, "net_spin_moment_μB_per_formula_unit": 4.07}, "list_of_orders": [{"order": "parallel spins", "energy_meV_per_magnetic_atom": 0}, {"order": "spins opposed in none of the Mn–Mn pairs at 3.81 Å and 1/4 at 5.41 Å", "energy_meV_per_magnetic_atom": 6.7}, {"order": "spins opposed in none of the Mn–Mn pairs at 3.81 Å and half at 5.41 Å", "energy_meV_per_magnetic_atom": 12.5}, {"order": "spins opposed in all of the Mn–Mn pairs at 3.81 Å and half at 5.41 Å", "energy_meV_per_magnetic_atom": 27}]}, "ground_state": {"method": "r²SCAN", "program": "dft", "energy_above_hull_meV_per_atom": 0}, "notes_on_the_results": {"notes": ["By their coarse meshes of k-points, the list's energies can be several meV off.", "This is the lowest state found from seven collinear starts. The list's distances and energies, per Mn, are from rougher runs with fewer k-points, on the structure relaxed from parallel spins. With the two compared states relaxed and with the full k-points, the best other state of short period (spins opposed in none of the pairs at 3.81 Å and half at 5.41 Å) lies 11.5 meV per Mn higher. An order that turns over less often, as with two layers up and two down, or unevenly, as with one spin in four, lies closer to parallel spins, at +5.9 meV per Mn with the full k-points, but isn't counted as the best other state. The list leaves out further states, from +51 up."]}}